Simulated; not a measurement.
{"formula": "Li2HgGa2I6", "space_group": "P-1", "property": "Bader charges", "method": {"name": "r²SCAN+rVV10, with Bader's analysis of the density", "program": "our DFT code", "known_error": "In our tests on over 100 crystals, our DFT code's and VASP's mean charges of an element differed by 0.01 e in the median, and by about 0.3 e at most, in perchlorates, where our DFT code's match a calculation with all the electrons."}, "notes": ["Sites are numbered by element in the order of the structure's list, and are given only where an element's atoms differ by 0.05 e or more.", "A Bader charge is not an oxidation state: in a salt it's usually smaller, and in an alloy it also counts how the atoms share the space.", "Our own script averages the atoms' charges, and gives any maximum of the density on a bond between two like atoms of a non-metal or metalloid to those atoms.", "The values leave out spin–orbit coupling.", "The remaining notes are on the crystal's structure and ground state.", "The gap of a halide in r²SCAN+rVV10 is typically 25 to 35% too narrow, by our tests."], "caution": "The crystal's structure or ground state is in some doubt; see the notes after the results.", "structure": {"cell": {"a": 7.01, "b": 6.294, "c": 9.804, "alpha": 96.54, "beta": 93.71, "gamma": 114.69}, "sites": [["Li", "2i", 0.4183, 0.4665, 0.6737], ["Hg", "1a", 0, 0, 0], ["Ga", "2i", 0.1559, 0.8396, 0.1804], ["I", "2i", -0.084, 0.4422, 0.2632], ["I", "2i", 0.3033, 0.1435, 0.4205], ["I", "2i", 0.4844, 0.7525, 0.127]], "relaxed_in": "r²SCAN+rVV10", "starting_structure": "a calculated one from the Alexandria database"}, "values": {"mean_charges_e": {"Li": 0.89, "Hg": 0.0, "Ga": 0.83, "I": -0.57}, "charges_of_unlike_sites_e": {"I1": -0.53, "I2": -0.64, "I3": -0.55}, "mean_basin_volumes_Å3": {"Li": 4.2, "Hg": 34.0, "Ga": 18.3, "I": 51.4}}, "ground_state": {"method": "r²SCAN+rVV10", "program": "our DFT code", "energy_above_hull_meV_per_atom": 53, "magnetic_order": "none"}, "notes_on_the_results": {"notes": ["The remaining notes are on the crystal's structure and ground state.", "The crystal's relaxation moved far from the starting structure."]}, "run_times": {"this_property": ["Our DFT code, r²SCAN+rVV10 single point with Bader charges (11 atoms, 120 k-points): 24 s on 16 vCPUs (Intel Xeon)."]}}